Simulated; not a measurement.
{"formula": "TlBa2NpF8", "space_group": "I-4m2", "property": "band gap", "method": {"name": "HSE06, without phonons or spin–orbit coupling", "program": "dft", "known_error": "We have no test on such magnets, and in our tests on four magnetic dioxides of actinides HSE06 missed the measured gap by 0.3 eV on average."}, "notes": ["Whether the gap is direct is judged in the zone of the magnetic cell, which is twice as large as the crystal's primitive cell and folds its bands.", "Spin–orbit coupling, which is left out, splits a partly filled f shell, and may change this gap markedly.", "The remaining notes are on the crystal's structure and ground state.", "A partly filled 5f shell has several states in r²SCAN, and a calculation can end in one that is up to 0.1 eV per atom above the lowest, with another gap and another ranking of the magnetic orders.", "The ground state's moments on neptunium are the spins alone, without the orbital moments that spin–orbit coupling brings. The real moments on neptunium, and their order, may be quite different, or they may vanish.", "r²SCAN puts the filled 5f levels of neptunium too high and the empty ones too low, so the real gap may be much wider than r²SCAN's, as it was by 1.5 to 2 eV in our tests of three dioxides.", "r²SCAN can choose the wrong magnetic order, or give one to a crystal that really has none."], "caution": "The crystal's structure or ground state is in some doubt; see the notes after the results.", "values": {"band_gap_eV": 3.32, "gap_type": "indirect, but nearly direct", "least_direct_gap_eV": 3.33, "band_gap_with_spin_orbit_eV": null}, "structure": {"cell": {"a": 6.064, "c": 12.343}, "sites": [["Tl", "2a", 0, 0, 0], ["Ba", "2b", 0, 0, 0.5], ["Ba", "2c", 0, 0.5, 0.25], ["Np", "2d", 0, 0.5, 0.75], ["F", "16j", 0.2245, 0.2578, 0.6376]], "relaxed_in": "r²SCAN", "starting_structure": "a calculated one from the Alexandria database"}, "ground_state": {"method": "r²SCAN", "program": "dft", "energy_above_hull_meV_per_atom": 28, "band_gap_eV": 1.89, "band_gap_with_spin_orbit_eV": 1.39, "magnetic_order": "antiferromagnetic"}, "notes_on_the_results": {"notes": ["HSE06 with spin–orbit coupling isn't set up here for magnets. The change that the coupling makes in r²SCAN would leave a gap of 2.82 eV, but what it does to this partly filled shell there needn't hold in HSE06.", "The remaining notes are on the crystal's structure and ground state.", "A distortion to a lower symmetry strains the crystal by up to 0.3% and shifts atoms by up to 0.02 Å, which is averaged out in the structure that is given."]}, "run_times": {"this_property": ["HSE06 single point with band energies (24 atoms, 25 k-points, bands at 6 k-points, spin-polarised): 36 min on 16 vCPUs (Intel Xeon).", "HSE06 single point with band energies (24 atoms, 25 k-points, bands at 6 k-points, spin-polarised): 7.7 min on 32 vCPUs (AMD EPYC).", "PBEsol+U single point, 2 runs (24 atoms, 9 k-points, spin-polarised): 15 s to 1.7 min each on 4 vCPUs.", "PBEsol+U single point (24 atoms, 9 k-points, spin-polarised): 45 s on 16 vCPUs (Intel Xeon).", "PBEsol+U search for the lowest filling of the orbitals (24 atoms, 9 k-points, spin-polarised, light settings): 7.5 min on 4 vCPUs (Intel Xeon).", "Together these used 15 vCPU-hours."]}}